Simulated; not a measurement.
{"formula": "Y2AgGa", "space_group": "Fm-3m", "property": "plasma frequency and Fermi velocity", "method": {"name": "r²SCAN", "program": "The DFT code and BoltzTraP2 26.3.1", "known_error": "In our tests on 28 metals, its plasma frequencies missed the measured ones by 13% in the median and were mostly too high, most of all in the magnets Fe and FeSn, at 1.7 and 2.6 times the measured."}, "notes": ["BoltzTraP2 interpolated the bands from 511 irreducible k-points. The sums over the Fermi surface are at 300 K, without spin–orbit coupling. The plasma frequency is Drude's, unscreened. All electrons are taken to have one mean free path λ, which isn't calculated. Correlations that make electrons heavier are left out."], "structure": {"cell": {"a": 7.212}, "sites": [["Y", "8c", 0.25, 0.25, 0.25], ["Ag", "4a", 0, 0, 0], ["Ga", "4b", 0.5, 0.5, 0.5]], "relaxed_in": "r²SCAN", "starting_structure": "a calculated one from the Alexandria database"}, "values": {"plasma_frequency_eV": 3.16, "rms_fermi_velocity_1e5_m_per_s": 3.91, "resistivity_times_mean_free_path_1e-16_ohm_m2": 20.3}, "ground_state": {"method": "r²SCAN", "program": "dft", "energy_above_hull_meV_per_atom": 22, "magnetic_order": "none"}, "notes_on_the_results": {"notes": ["On their own k-mesh, these sums have 0.59 states per eV and atom at the Fermi level."]}, "run_times": {"this_property": ["r²SCAN single point with band energies, 7 runs (4 atoms, 8×8×8 k-mesh): from 6 s (bands at 35 k-points) to 15 s (bands at 320 k-points) on 4 vCPUs (AMD EPYC), summing to 76 s.", "BoltzTraP2, band interpolation and Boltzmann transport, 4 runs (4 atoms, 3 bands): from 5 s (195 irreducible k-points) to 9 s (511 irreducible k-points) on 4 vCPUs, summing to 27 s.", "Together these used 6.9 vCPU-minutes."]}}